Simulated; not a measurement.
{"formula": "SrIr4B4", "space_group": "P4_2/n", "property": "surface energy and work function", "of": {"face": "(1 0 0)", "termination": "half a plane of Sr, with Ir at 0.85 Å beneath it as cut"}, "method": {"name": "r²SCAN on a slab", "program": "dft", "known_error": "In our r²SCAN tests, work functions were 0.2 eV too low on average and up to 0.7 (37 faces of 16 crystals), and five elements' mean surface energies within 21% of measurement; compounds' are untested."}, "notes": ["The surface stress is rough: in our test on one face of a metal, it went from 0.8 to 1.9 N/m with the mesh and the thickness.", "The cut leaves half of one plane on each side, and a face that ends in a whole plane can have very different values.", "The slab is bare and stoichiometric. A learned potential (PET-OMat) chose its cut and starting positions, from which r²SCAN relaxed it. A reconstruction may have been missed, and no other thickness was tried.", "The values leave out spin–orbit coupling."], "structure": {"origin_choice": 2, "cell": {"a": 7.701, "c": 3.95}, "sites": [["Sr", "2a", 0.25, 0.25, 0.25], ["Ir", "8g", 0.0958, 0.6391, 0.146], ["B", "8g", 0.0291, 0.9077, 0.145]], "relaxed_in": "r²SCAN", "starting_structure": "a calculated one from the Alexandria database", "slab": {"atoms": 72, "thickness_A": 15.4, "surface_cell": {"a": 7.7, "b": 7.9, "gamma": 90.0}}}, "values": {"surface_energy_J_per_m2": 1.51, "work_function_eV": 3.1, "tensile_surface_stress_averaged_over_directions_N_per_m": 0.1, "outer_atoms_move_out_from_slab_middle_A": {"Sr": -0.08}}, "ground_state": {"method": "r²SCAN", "program": "dft", "energy_above_hull_meV_per_atom": 0, "magnetic_order": "none"}, "notes_on_the_results": {"notes": ["The cut breaks 19.7 Ir–Ir (2.86 to 2.93 Å), 13.1 Sr–B (2.92 to 3.16 Å), 13.1 Sr–Ir (3.20 to 3.25 Å) and 6.6 Ir–B (2.13 Å) bonds per nm², besides 6.6 Sr–B (3.44 Å) contacts, for the two new faces together.", "Another cut of this face gives 1.7 J/m², as the mean of its two sides."]}, "run_times": {"this_property": ["The learned potential PET-OMat, first guess at the structure, which DFT may not use (18 atoms): 8 s on 4 vCPUs (AMD EPYC).", "The learned potential PET-OMat, screening and relaxations of candidate slabs, 3 runs (at most 112 atoms): from 70 s (1 face) to 5.4 min (13 faces) on 16 vCPUs, summing to 7.9 min.", "r²SCAN relaxation in a fixed cell, 3 runs (cell with vacuum): from 2.2 min (72 atoms, 25 k-points, 6 steps) to 3.3 min (90 atoms, 20 k-points, 7 steps) on 16 vCPUs (AMD EPYC), summing to 8.1 min.", "r²SCAN single point, 4 runs: from 31 s (18 atoms, 1,134 k-points) to 2.6 min (72 atoms, 56 k-points, cell with vacuum) on 16 vCPUs (AMD EPYC), summing to 7.3 min.", "r²SCAN single point, 3 runs: from 2.4 min (18 atoms, 1,008 k-points) to 3.3 min (36 atoms, 504 k-points) on 4 vCPUs (Intel Xeon), summing to 8.3 min.", "r²SCAN relaxation in a fixed cell (72 atoms, 20 k-points, cell with vacuum, 7 steps): 2.6 min on 16 vCPUs (Intel Xeon).", "r²SCAN single point (72 atoms, 35 k-points, cell with vacuum): 1.9 min on 16 vCPUs (Intel Xeon).", "Together these used 8.0 vCPU-hours.", "These runs were for 4 cuts of its faces together."]}}